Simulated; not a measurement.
{"formula": "BaLa2CoS5", "space_group": "I4/mcm", "property": "surface energy and band edges", "of": {"face": "(0 0 1)", "terminations": ["half a plane of S, with BaCo at 1.53 Å beneath it as cut", "half a plane of S, with La2S at 1.87 Å beneath it as cut"]}, "method": {"name": "r²SCAN on a slab, with HSE06 for the band edges that are marked so", "program": "dft", "known_error": "Magnets with a gap are untested, and on ten faces of other crystals ionisation energies were on average 0.8 eV too low in r²SCAN and 0.4 eV off in HSE06, and up to 1.7 and 1.1 too low."}, "notes": ["The slab was started in the crystal's magnetic order, and no other was tried at the face.", "The band edges are the crystal's own, and leave out the face's states in the gap, which either side may hold.", "The moments are sizes, for each element's outermost atoms, however deep those lie. Each is within a sphere whose radius is about 0.4 of its atom's shortest bond, so a change in that bond at the face changes the value by that alone.", "The cut leaves half of one plane on each side, and a face that ends in a whole plane can have very different values.", "The cut breaks 9.4 Ba–S (3.40 to 3.41 Å), 9.4 La–S (2.84 to 3.11 Å) and 3.1 Co–S (2.26 Å) bonds per nm², for the two new faces together.", "The slab's two sides differ, so its energy and stress are their means, and any pair of numbers is in the order of the terminations.", "The slab's atoms weren't shaken in DFT, so any distortion that orders the orbitals at the face may have been missed. In our tests with a U on six faces whose ions have a choice of orbitals, shaking lowered two surface energies, by 12 and 23%.", "The slab is bare and stoichiometric. A learned potential (PET-OMat) chose its cut and starting positions, from which r²SCAN relaxed it, with its middle held. A reconstruction may have been missed.", "The remaining notes are on the crystal's structure and ground state.", "r²SCAN can choose the wrong magnetic order, or give one to a crystal that really has none."], "caution": "The crystal's structure or ground state is in some doubt; see the notes after the results.", "structure": {"cell": {"a": 7.985, "c": 13.603}, "sites": [["Ba", "4a", 0, 0, 0.25], ["La", "8h", 0.1643, 0.6643, 0], ["Co", "4b", 0, 0.5, 0.25], ["S", "4c", 0, 0, 0], ["S", "16l", 0.147, 0.647, 0.3624]], "relaxed_in": "r²SCAN", "starting_structure": "a measured one from the Crystallography Open Database", "slab": {"atoms": 54, "thickness_A": 20.4, "surface_cell": {"a": 7.98, "b": 7.98, "gamma": 90.0}}}, "values": {"mean_surface_energy_J_per_m2": 0.79, "ionisation_energy_eV": [6.03, 5.92], "electron_affinity_eV": [4.83, 4.73], "ionisation_energy_hse06_eV": [6.82, 6.52], "electron_affinity_hse06_eV": [4.38, 4.08], "filled_surface_states_above_valence_top_eV": 0.28, "mean_tensile_surface_stress_averaged_over_directions_N_per_m": -0.2, "outer_atoms_move_out_from_slab_middle_A": [{"S": -0.06}, {"S": -0.2}], "moment_within_spheres_of_topmost_atoms_μB": [{"Co": 2.17}, {"Co": 2.27}], "their_moment_within_spheres_in_the_crystal_μB": [{"Co": 2.26}, {"Co": 2.26}]}, "ground_state": {"method": "r²SCAN", "program": "dft", "energy_above_hull_meV_per_atom": 0, "magnetic_order": "antiferromagnetic"}, "notes_on_the_results": {"notes": ["The remaining notes are on the crystal's structure and ground state.", "Without a U, the gap in r²SCAN of a compound with moments on an open d shell can be several times too narrow."]}, "run_times": {"this_property": ["The learned potential PET-OMat, first guess at the structure, which DFT may not use (18 atoms): 6 s on 4 vCPUs (AMD EPYC).", "The learned potential PET-OMat, screening and relaxations of candidate slabs, 4 runs (at most 96 atoms): from 76 s (1 face) to 4.3 min (12 faces) on 16 vCPUs (AMD EPYC), summing to 8.6 min.", "r²SCAN relaxation in a fixed cell, 6 runs (spin-polarised, cell with vacuum): from 75 s (36 atoms, 9 k-points, 5 steps) to 6.0 min (72 atoms, 6 k-points, 5 steps) on 16 vCPUs (AMD EPYC), summing to 23 min.", "r²SCAN relaxation in a fixed cell, 2 runs (108 atoms, 6 k-points, spin-polarised, cell with vacuum, 5 steps): 5.5 to 6.3 min each on 32 vCPUs (AMD EPYC).", "r²SCAN single point, 15 runs (spin-polarised): from 57 s (36 atoms, 9 k-points, cell with vacuum) to 8.6 min (108 atoms, 8 k-points, cell with vacuum) on 16 vCPUs (AMD EPYC), summing to 45 min.", "r²SCAN single point, 3 runs (18 atoms, spin-polarised): from 57 s (36 k-points) to 89 s (80 k-points) on 4 vCPUs (AMD EPYC), summing to 3.5 min.", "r²SCAN single point with band energies, 4 runs (spin-polarised, cell with vacuum): from 4.7 min (54 atoms, 16 k-points, bands at 20 k-points) to 17 min (108 atoms, 8 k-points, bands at 17 k-points) on 16 vCPUs (AMD EPYC), summing to 43 min.", "r²SCAN single point with band energies (18 atoms, 16 k-points, bands at 1 k-point, spin-polarised): 23 s on 4 vCPUs (AMD EPYC).", "HSE06 single point with band energies (18 atoms, 16 k-points, bands at 5 k-points, spin-polarised): 75 s on 16 vCPUs (AMD EPYC).", "HSE06 single point, out of memory, 3 runs (72 atoms, spin-polarised, cell with vacuum): from 9 s (2 k-points) to 14 s (4 k-points) on 16 vCPUs (AMD EPYC), summing to 35 s.", "HSE06 single point (36 atoms, 9 k-points, spin-polarised, cell with vacuum): 3.1 h on 16 vCPUs (AMD EPYC).", "Together these used 88 vCPU-hours.", "These runs were for 4 cuts of its faces together."]}}